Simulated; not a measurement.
{"formula": "C5H17N2NaO11P2", "space_group": "P-1", "property": "relaxed structure and formation energy", "method": {"name": "r²SCAN+rVV10", "program": "dft", "known_error": "On molecular and organic crystals with hydrogen in our tests, none with a Hubbard U, it put 14 formation energies 0.1 eV per atom below their measured enthalpies, and made volumes 5% too small, on average. Its competing phases and elements may have used any of our builds. Put on one zero, their energies agreed within 0.13 meV per atom in nine of ten, but about one magnetic run in fifty ended in another state."}, "notes": ["The hull is built from a list of measured and predicted phases of these elements, in the same method. Most of those were relaxed by a learned potential and then loosely by DFT, which in a few left the potential's cell as it was.", "The formation energy leaves out zero-point energy, which matters with so much hydrogen, and in our tests those of compounds rich in N–H bonds lay 0.06 to 0.19 eV per atom below their measured enthalpies.", "An organic compound can lie far above the hull and still keep, since its bonds change only over high barriers.", "The groups are judged by their atoms' distances, and leave out bonds to metals.", "A label such as C1 counts that element's sites, in the structure's order.", "Our list of phases has no other structure of this formula, so none was compared.", "The gap in r²SCAN+rVV10 is typically 20 to 30% too narrow, by our tests."], "structure": {"cell": {"a": 6.609, "b": 6.527, "c": 15.387, "alpha": 83.9, "beta": 83.36, "gamma": 85.95}, "sites": [["Na", "2i", 0.1524, 0.2886, 0.0542], ["C", "2i", 0.0599, 0.2057, 0.3987], ["C", "2i", 0.0844, 0.2378, 0.483], ["C", "2i", 0.2172, 0.1688, 0.3239], ["C", "2i", 0.2448, 0.7317, 0.5297], ["C", "2i", 0.3287, 0.3654, 0.2857], ["P", "2i", 0.1411, 0.5577, 0.2411], ["P", "2i", 0.4616, 0.7098, 0.7966], ["O", "2i", -0.0077, 0.0047, 0.1348], ["O", "2i", 0.019, 0.6539, 0.3166], ["O", "2i", 0.0241, 0.4493, 0.1823], ["O", "2i", 0.2076, 0.6409, 0.0039], ["O", "2i", 0.2704, 0.7291, 0.1821], ["O", "2i", 0.3221, 0.8684, 0.7489], ["O", "2i", 0.3288, 0.1428, 0.9303], ["O", "2i", 0.3477, 0.5041, 0.8203], ["O", "2i", 0.3763, 0.2366, 0.6489], ["O", "2i", 0.414, 0.4367, 0.3567], ["O", "2i", 0.46, 0.2236, 0.1232], ["N", "2i", 0.1059, 0.7234, 0.4746], ["N", "2i", 0.1472, 0.7757, 0.607], ["H", "2i", 0.1035, 0.0648, 0.8954], ["H", "2i", 0.1013, 0.9413, 0.8172], ["H", "2i", 0.1257, 0.6873, 0.41], ["H", "2i", 0.1512, 0.1035, 0.2721], ["H", "2i", 0.2187, 0.7978, 0.662], ["H", "2i", 0.1716, 0.85, 0.1666], ["H", "2i", 0.2191, 0.2368, 0.5163], ["H", "2i", 0.191, 0.5219, 0.8166], ["H", "2i", 0.2405, 0.6736, 0.0605], ["H", "2i", 0.2337, 0.2892, 0.6626], ["H", "2i", 0.3269, 0.6786, 0.9633], ["H", "2i", 0.3334, 0.0561, 0.3479], ["H", "2i", 0.3753, 0.2564, 0.8878], ["H", "2i", 0.3825, 0.1102, 0.6892], ["H", "2i", 0.4073, 0.7076, 0.515], ["H", "2i", 0.4177, 0.0222, 0.9153], ["H", "2i", 0.4881, 0.5649, 0.3391]], "relaxed_in": "r²SCAN+rVV10", "before_relaxation": {"source": "a measured one from the Crystallography Open Database", "space_group": "P-1", "cell": {"a": 6.666, "b": 6.676, "c": 15.571, "alpha": 84.08, "beta": 82.8, "gamma": 85.78}, "sites": [["Na", "2i", 0.163, 0.2872, 0.058], ["C", "2i", 0.0651, 0.2101, 0.3991], ["C", "2i", 0.0854, 0.2396, 0.4822], ["C", "2i", 0.2236, 0.1738, 0.3249], ["C", "2i", 0.2389, 0.733, 0.5303], ["C", "2i", 0.334, 0.3667, 0.2862], ["P", "2i", 0.1466, 0.5552, 0.2433], ["P", "2i", 0.4561, 0.7097, 0.7946], ["O", "2i", 0.0002, 0.0046, 0.1365], ["O", "2i", 0.0253, 0.6488, 0.3182], ["O", "2i", 0.0313, 0.4519, 0.1852], ["O", "2i", 0.2015, 0.6361, 0.0037], ["O", "2i", 0.2778, 0.7211, 0.186], ["O", "2i", 0.3194, 0.8641, 0.7468], ["O", "2i", 0.3265, 0.1466, 0.9299], ["O", "2i", 0.3417, 0.5112, 0.8202], ["O", "2i", 0.3723, 0.2348, 0.6486], ["O", "2i", 0.4164, 0.4392, 0.3568], ["O", "2i", 0.4656, 0.223, 0.1276], ["N", "2i", 0.105, 0.7244, 0.4757], ["N", "2i", 0.141, 0.7747, 0.6065], ["H", "2i", 0.074, 0.046, 0.8934], ["H", "2i", 0.079, 0.951, 0.8218], ["H", "2i", 0.13, 0.694, 0.4231], ["H", "2i", 0.167, 0.116, 0.2777], ["H", "2i", 0.194, 0.786, 0.6536], ["H", "2i", 0.201, 0.825, 0.1816], ["H", "2i", 0.204, 0.236, 0.5086], ["H", "2i", 0.218, 0.525, 0.8183], ["H", "2i", 0.233, 0.671, 0.051], ["H", "2i", 0.249, 0.275, 0.653], ["H", "2i", 0.298, 0.683, 0.9692], ["H", "2i", 0.323, 0.077, 0.3501], ["H", "2i", 0.364, 0.239, 0.8945], ["H", "2i", 0.375, 0.128, 0.6817], ["H", "2i", 0.382, 0.72, 0.5173], ["H", "2i", 0.395, 0.043, 0.9171], ["H", "2i", 0.487, 0.54, 0.3395]]}}, "values": {"formation_energy_eV_per_atom": -0.994, "energy_above_hull_meV_per_atom": 133, "cohesive_energy_eV_per_atom": 4.35, "band_gap_eV": 4.63, "gap_is_direct": true, "least_direct_gap_eV": 4.63, "density_g_per_cm3": 1.86, "volume_Å3_per_atom": 8.61, "magnetic_order": "none", "covalent_groups_of_non_metals_per_formula_unit": {"C5H9N2O7P2": 1, "H2O": 4}, "dimensions_of_bonding": 1, "is_polar": false, "nearest_neighbours_Å": {"O–H": 0.97, "N–H": 1.04, "C–H": 1.08, "C–C": 1.37, "C–O": 1.42, "P–O": 1.5, "Na–O": 2.36}, "neighbours": {"Na": "6 O at 2.36 to 2.63 Å [NaO₆ octahedron, uneven bonds, angles 80 to 103°]", "C1": "2 C at 1.37 and 1.49 Å and 1 N at 1.38 Å", "C2": "1 H at 1.08 Å, 1 C at 1.37 Å and 1 N at 1.37 Å (C–C–N 107°)", "C3": "2 H at 1.09 Å (108° apart) and 2 C at 1.49 and 1.55 Å (C–C–C 113°)", "C4": "1 H at 1.08 Å and 2 N at 1.33 Å (N–C–N 108°)", "C5": "1 O at 1.42 Å, 1 C at 1.55 Å (O–C–C 106°) and 2 P at 1.84 Å", "P1 and P2": "3 O at 1.50 to 1.59 Å and 1 C at 1.84 Å", "O1 and O7": "2 H at 0.98 to 0.99 Å (101 to 105° apart) and 1 Na at 2.36 to 2.37 Å", "O2 and O6": "1 P at 1.50 to 1.52 Å", "O3": "1 H at 1.42 Å, 1 P at 1.51 Å and 1 Na at 2.37 Å", "O4": "2 H at 0.97 and 0.98 Å (104° apart) and 2 Na at 2.39 and 2.63 Å (Na–O–Na 94°)", "O5 and O8": "1 H at 1.01 to 1.04 Å and 1 P at 1.57 to 1.59 Å", "O9": "2 H at 0.98 and 0.99 Å (102° apart)", "O10": "1 H at 1.00 Å and 1 C at 1.42 Å", "O11": "1 P at 1.51 Å and 1 Na at 2.39 Å", "N1 and N2": "1 H at 1.04 Å and 2 C at 1.33 to 1.38 Å (C–N–C 109°)", "H1, H2, H9, H11, H13, H14 and H16": "1 O at 0.97 to 0.99 Å, facing 1 O at 1.76 to 1.98 Å (O–H···O 155 to 173°)", "H3 and H5": "1 N at 1.04 Å, facing 1 O at 1.69 to 1.71 Å (N–H···O 149 to 172°)", "H4, H7, H12 and H15": "1 C at 1.08 to 1.09 Å", "H6, H10 and H17": "1 O at 0.99 to 1.01 Å, facing 1 O at 1.59 to 1.69 Å (O–H···O 158 to 172°)", "H8": "2 O at 1.04 and 1.42 Å (176° apart)"}, "shortest_distances_of_other_pairs_Å": {"Na–Na": 3.67}, "lowest_mixture_of_other_formulas": [{"formula": "(NH4)2HPO4", "space_group": "P2_1/c", "share_of_atoms": 0.421, "formation_energy_eV_per_atom": -1.097, "structure_is_from": "the Materials Project"}, {"formula": "NaH2PO4·2H2O", "space_group": "P2_12_12_1", "share_of_atoms": 0.368, "formation_energy_eV_per_atom": -1.575, "structure_is_from": "the Materials Project"}, {"formula": "C", "share_of_atoms": 0.132}, {"formula": "H2O", "space_group": "R-3", "share_of_atoms": 0.079, "formation_energy_eV_per_atom": -1.067, "structure_is_from": "the Materials Project"}], "energy_above_that_mixture_meV_per_atom": 133}, "measured": ["Measured at 193 K: a = 6.666 Å, b = 6.676 Å, c = 15.571 Å, α = 84.08°, β = 82.80° and γ = 85.78° (Gossman et al., Acta Crystallographica C, 2002; COD 2013076). The relaxed volume is 4.1% smaller. In the measured cell, the relaxed fractional coordinates put every atom but H within 0.10 Å of its measured place, and every H within 0.35 Å. A measured place of H is often rough, above all where it was found with X-rays, which hardly see H and put it too near the atom that it is bonded to.", "Measured: volume 8.98 Å³/atom (193 K, diffraction)."], "notes_on_the_results": {"notes": ["DFT reaches this structure both by itself and after a learned potential has taken the relaxation's first steps. No distortion of lower symmetry was looked for, except any that an order of spins or orbitals brings, so the crystal may be unstable against one.", "Through its 6 O, Na shares an edge with 1 Na, and corners with 2 P. Through its 3 O, each P shares a corner with 1 Na. That count leaves out C and N.", "The strongest bonds, judged by their lengths, form chains and separate H₂O groups, and the shortest contact between those is O–H at 1.59 Å. That joins two of one kind of part, and not parts of different kinds. Between atoms other than H it is O–O at 2.59 Å.", "The formation energy is relative to bcc Na, graphite, black P (measured enthalpies usually start from red P or else from white P, which lies higher), O₂ molecules, N₂ molecules and H₂ molecules.", "No moments survive from a start with parallel spins.", "The band gap is direct, at the zone-boundary point k = (0, 0.5, 0). The valence bands are as high at the zone-boundary point k = (0, 0, 0.5), to within 0.01 eV. The conduction bands are as low at the zone-boundary point k = (0, 0.5, 0.5), to within 0.01 eV. Here k is in the reciprocal axes of the conventional cell."]}, "run_times": {"relaxation_and_ground_state": ["The learned potential PET-MAD, first guess at the structure, which DFT may not use (76 atoms): 29 s on 4 vCPUs (Intel Xeon).", "r²SCAN+rVV10 single point, 2 runs (76 atoms, 16 k-points, spin-polarised): 28 to 43 s each on 16 vCPUs (Intel Xeon).", "r²SCAN+rVV10 relaxation, 4 runs (76 atoms): from 16 s (12 k-points, 6 steps) to 64 s (16 k-points, 12 steps) on 16 vCPUs (Intel Xeon), summing to 2.5 min.", "r²SCAN+rVV10 single point with band energies, 3 runs (76 atoms, 16 k-points): from 29 s (bands at 15 k-points) to 65 s (bands at 67 k-points) on 16 vCPUs (Intel Xeon), summing to 2.5 min.", "Together these used 1.7 vCPU-hours."]}}